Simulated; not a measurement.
{"formula": "KReO2F4", "space_group": "P-42_1m", "property": "spin–orbit splittings at the band edges", "method": {"name": "r²SCAN with spin–orbit coupling", "program": "dft", "known_error": "In our tests on 11 semiconductors with no atom heavier than tellurium, r²SCAN's split-off energies were typically 5% under the measured ones (in Carrier and Wei, arXiv:cond-mat/0403409), while its gaps are usually too narrow, and its spin splittings have had only one test against measurement (Sakano et al., arXiv:1205.3005)."}, "notes": ["The bands, and so the gap, were made self-consistent with spin–orbit coupling, with no atom moved.", "Coordinates of k are in the reciprocal axes of the conventional cell.", "The remaining notes are on the crystal's structure and ground state.", "The gap of a halide in r²SCAN+rVV10 is typically 25 to 35% too narrow, by our tests.", "With spin–orbit coupling a gap in r²SCAN+rVV10 is usually too narrow, so it needn't be nearer the real one than the gap without."], "structure": {"cell": {"a": 5.419, "c": 9.4}, "sites": [["K", "2c", 0, 0.5, 0.1059], ["Re", "2c", 0, 0.5, 0.6904], ["O", "4e", 0.1726, 0.6726, 0.5794], ["F", "4e", 0.1624, 0.6624, 0.8587], ["F", "4e", 0.2593, 0.7593, 0.276]], "relaxed_in": "r²SCAN+rVV10", "starting_structure": "a calculated one, made by putting other elements into a structure from the Materials Project or the Crystallography Open Database and relaxing it with the learned potential PET-OMat"}, "values": {"r²SCAN_gap_without_the_coupling_eV": 3.82, "r²SCAN_gap_with_the_coupling_eV": 3.7, "valence_top_at": "Z", "conduction_bottom_at": "near k = (0.29, 0.29, 0.5)", "valence_spin_splitting_meV": 0, "valence_spin_splitting_coefficient_α_eV_Å": "under 0.05", "conduction_spin_splitting_meV": 71}, "ground_state": {"method": "r²SCAN+rVV10", "program": "dft", "energy_above_hull_meV_per_atom": 0, "magnetic_order": "none"}, "notes_on_the_results": {"notes": ["Without the coupling, neither edge is a threefold level that lies clear of the other bands, so no split-off energy is given.", "Spins at the valence edge: the band's two branches lie within 1 meV of each other. Near Z they have no splitting that is linear in k, or one with a coefficient under 0.05 eV Å. The fit gives about 0.005, which is too small to be resolved here.", "Spins at the conduction edge: the band's two branches lie 71 meV apart. The edge is a valley away from the k-points at which time reversal makes them meet, so it has no linear coefficient. Of such points the band comes nearest to the edge at R, 31 meV higher, near which its branches part by 2αk, with α of 0.25 eV Å along [1 0 0] and next to nothing across it."]}, "run_times": {"this_property": ["r²SCAN single point, 2 runs (16 atoms): 11 s (150 k-points) and 17 s (36 k-points) on 4 vCPUs.", "r²SCAN single point with band energies, 2 runs (16 atoms, 36 k-points): 14 s (bands at 21 k-points) and 18 s (bands at 45 k-points) on 4 vCPUs (AMD EPYC).", "r²SCAN+SOC single point with band energies (16 atoms, 36 k-points, with a search for the band edges over many further k-points): 26 s on 16 vCPUs (AMD EPYC).", "Together these used 11 vCPU-minutes."]}}